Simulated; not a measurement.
{"formula": "Ag5Bi2O6", "space_group": "P-31m", "property": "Bader charges", "method": {"name": "r²SCAN, with Bader's analysis of the density", "program": "our DFT code", "known_error": "In our tests on over 100 crystals, our DFT code's and VASP's mean charges of an element differed by 0.01 e in the median, and by about 0.3 e at most, in perchlorates, where our DFT code's match a calculation with all the electrons."}, "notes": ["A Bader charge is not an oxidation state: in a salt it's usually smaller, and in an alloy it also counts how the atoms share the space.", "Our own script averages the atoms' charges, and gives any maximum of the density on a bond between two like atoms of a non-metal or metalloid to those atoms.", "Electrons between the atoms, as in an electride, count as an atom's unless the density has a maximum there.", "The values leave out spin–orbit coupling.", "The remaining notes are on the crystal's structure and ground state.", "Without a U, r²SCAN can turn an insulating oxide or halide with moments into a metal.", "r²SCAN can give a metal moments that are too large, or that the real one lacks, and can choose the wrong order."], "caution": "The crystal's structure or ground state is in some doubt; see the notes after the results.", "values": {"mean_charges_e": {"Ag": 0.53, "Bi": 2.06, "O": -1.13}, "mean_basin_volumes_Å3": {"Ag": 19.3, "Bi": 16.4, "O": 12.9}}, "structure": {"cell": {"a": 6.085, "c": 6.436}, "sites": [["Ag", "2e", 0, 0, 0.2338], ["Ag", "3f", 0.5, 0, 0], ["Bi", "2d", "1/3", "2/3", 0.5], ["O", "6k", 0.3738, 0, 0.302]], "relaxed_in": "r²SCAN", "starting_structure": "a calculated one, made by putting other elements into a structure from the Materials Project or the Crystallography Open Database and relaxing it with the learned potential PET-OMat"}, "ground_state": {"method": "r²SCAN", "program": "our DFT code", "energy_above_hull_meV_per_atom": 19, "magnetic_order": "ferromagnetic", "kind_of_order_is_decided_in_this_method": false}, "notes_on_the_results": {"notes": ["The remaining notes are on the crystal's structure and ground state.", "The magnetic order is undecided, since the lowest states are too close to rank with confidence."]}, "run_times": {"this_property": ["Our DFT code, r²SCAN single point with Bader charges (13 atoms, 8×8×8 k-mesh, spin-polarised): 42 s on 16 vCPUs (AMD EPYC)."]}}